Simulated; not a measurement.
{"formula": "CoTiV4O12", "space_group": "C2", "property": "band gap", "method": {"name": "HSE06, without phonons or spin–orbit coupling", "program": "dft", "known_error": "In our tests on 44 magnetic insulators of 3d metals, HSE06 missed the measured gap, mostly an edge of absorption, by 0.7 eV on average, and was usually too wide."}, "notes": ["HSE06 can hold up moments and open a false gap in a compound that is really a metal, as many with one d electron or a mixed valence are.", "Coordinates of k are in the reciprocal axes of the conventional cell.", "The remaining notes are on the crystal's structure and ground state.", "r²SCAN+U can choose the wrong magnetic order, or give one to a crystal that really has none."], "caution": "The crystal's structure or ground state is in some doubt; see the notes after the results.", "structure": {"cell": {"a": 10.45, "b": 8.943, "c": 5.51, "beta": 109.31}, "sites": [["Co", "2a", 0, -0.0037, 0], ["Ti", "2b", 0, 0.1627, 0.5], ["V", "4c", 0.2137, 0.6853, 0.0438], ["V", "4c", 0.2193, 0.4776, 0.5703], ["O", "4c", 0.1023, 0.019, 0.3913], ["O", "4c", 0.1117, 0.1629, 0.869], ["O", "4c", 0.1284, 0.3209, 0.4683], ["O", "4c", 0.1471, 0.6183, 0.7357], ["O", "4c", 0.16, 0.5848, 0.25], ["O", "4c", 0.177, 0.8722, 0.0672]], "relaxed_in": "r²SCAN+U (U = 2.3 eV on Co, 1.4 eV on Ti and 1 eV on V)", "starting_structure": "a calculated one from the Alexandria database"}, "values": {"band_gap_eV": 2.47, "gap_type": "direct", "valence_top_at": "zone-boundary point k = (0, 0, 0.5)", "conduction_bottom_at": "zone-boundary point k = (0, 0, 0.5)", "least_direct_gap_eV": 2.47, "sizes_of_the_largest_moments_within_atomic_spheres_μB": {"Co": 2.62, "V": 0.7}}, "ground_state": {"method": "r²SCAN+U", "program": "dft", "energy_above_hull_meV_per_atom": 59, "band_gap_eV": 1.18, "magnetic_order": "ferrimagnetic", "kind_of_order_is_decided_in_this_method": false}, "notes_on_the_results": {"notes": ["Both edges belong to the minority spin.", "The remaining notes are on the crystal's structure and ground state.", "The magnetic order is undecided, since the lowest states are too close to rank with confidence."]}, "run_times": {"this_property": ["HSE06 single point with band energies (18 atoms, 36 k-points, bands at 6 k-points, spin-polarised): 59 s on 16 vCPUs (AMD EPYC)."]}}